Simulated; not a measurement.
{"material": "perovskite PbTiO₃ with 4 Zr for Ti in 8 formula units, with its cations in a quasi-random order, stress-free", "wanted": "its permittivity, soft modes and gap, as a capacitor's dielectric", "series": ["perovskite ATiO₃ with 4 Zr for Ti in 8 formula units, with its cations in a quasi-random order, stress-free: A changes", "perovskite PbTiO₃ with n times 1 Zr for Ti, with its cations in a quasi-random order, stress-free: the share changes"], "method": "Plane-wave PAW DFT in VASP 6.6.1 (a patched build, r10), at 0 K and without spin, in a neutral periodic cell, Pb₈Ti₄Zr₄O₂₄. It has a cutoff of 600 eV, mostly the GW potentials, a correction for Pulay stress, and 8 k-points, moved a quarter of a step off Γ. Its cations' order is the one in that cell whose pair correlations are nearest to a random alloy's. The learned potential PET-MAD searched for distortions from 34 shaken starts, and PBEsol relaxed its lowest 3 minima and went on from the lowest. As the cell repeats, its added Zr atoms form an endless network of sites under 4 Å apart. Each functional relaxed the atoms and the lattice itself, and went on downhill wherever a vibration at Γ was unstable, alone or with a strain, whose stiffness was taken from the learned potential. So only distortions with this cell's period were tried. Force constants are by central differences: along all 117 directions in PBEsol, and along the soft and polar ones (27 in r²SCAN+rVV10 and 26 in the LDA) in the others, with PBEsol's between the rest. Optical permittivities and Born charges are by perturbation theory, which VASP doesn't have for meta-GGAs. So each permittivity that is labelled r²SCAN+rVV10 has that functional's structure and forces, but PBEsol's optical part and Born charges on that structure. For fields of 1 MV/cm, the atoms are relaxed at fixed strain under the field's forces on their zero-field Born charges, with the symmetry that the field leaves. Gaps are on a finer mesh through Γ. A hybrid's is for the r²SCAN+rVV10 structure, as PBEsol's gap there plus the hybrid's change from it on a coarse mesh. The dielectric-dependent hybrid is PBE0 with its share of exact exchange set to 1 over PBEsol's mean optical permittivity there.", "definitions": "Permittivities are relative and at fixed strain, for one domain with classical ions at 0 K, and have no part from moving walls, hopping defects or carriers. a, b and c are the conventional axes of the ideal perovskite structure, as this cell deforms them. Where it shears them, values along a, b and c are along the three perpendicular directions that lie nearest to them. A mean is a third of the trace. A numerical range is for every force constant being 0.1 eV/Å² stiffer or softer, and a permittivity is given as over a value where a direction that carries a dipole is too flat to resolve. The permittivity between two fields is the change in electric displacement over the change in field, each applied to the relaxed cell. An axis's soft mode is the lowest transverse vibration that gives at least a tenth of the ions' permittivity along it, or else the one that gives most. Where several give about a tenth, a slight change in the forces can change which that is. A negative frequency is an imaginary one. A polar distortion is one that allows a polarisation which the ions on their ideal sites wouldn't, and may be only a dopant's off-centring. Shifts are from the nearest ideal sites, less the anions' mean shift. Their polarisation has no part from the electrons, and includes that of the atoms that move around a dopant or vacancy, which isn't ferroelectricity. Space groups hold within 0.012 Å, and coordinations are Hoppe's effective ones. A cell's framework is the bonds of the cations on Ti's sites, up to 1.3 times each one's mean length. The cell counts as its phase while it keeps most of the ideal framework's bonds, gains few others, and keeps roughly its shape, so it may be tilted, distorted, or rebuilt around a dopant.", "known_errors": ["Against measurements, where the first method is judged by marks that were set beforehand. In these checks alone, a cell with any polar distortion counts as having a 1/ε of 0, since none of the measured crystals is ferroelectric.", "1/ε of titanates and KTaO₃ at room temperature, in r²SCAN+rVV10, PBEsol and the LDA: 5 values are off by a mean 46%, 61% and 32%, or with signs −43%, −61% and −12% (mark 20%). That misses. Scored again afterwards, with each polar cell's own permittivity: 5 values are off by a mean 36%, 42% and 32%, or with signs −33%, −41% and −12%.", "1/ε of rutile, titanates and BaZrO₃ under 50 K, in r²SCAN+rVV10, PBEsol and the LDA: 6 values are off by a mean 32%, 49% and 31%, or with signs −27%, −49% and −2.7% (mark 20%). That misses.", "1/ε between undoped oxides or their axes, in r²SCAN+rVV10, PBEsol and the LDA: 20 changes are off by 23%, 24% and 26% of their mean size (mark 50%); the sign is right in 20, 20 and 20 of 20 (mark 80%). That passes. Scored again afterwards, with each polar cell's own permittivity: 20 changes are off by 24%, 26% and 26% of their mean size; the sign is right in 20, 19 and 20 of 20.", "1/ε with doping or alloying, in rutile, perovskites and MgO, where Al in rutile has only a sign, in r²SCAN+rVV10, PBEsol and the LDA: 7 changes are off by 132%, 122% and 136% of their mean size (mark 50%); the sign is right in 8, 5 and 7 of 10 (mark 80%). That misses. Scored again afterwards, with each polar cell's own permittivity: 7 changes are off by 62%, 72% and 63% of their mean size; the sign is right in 8, 6 and 7 of 10.", "Whether a crystal, alloy or strained film is ferroelectric when cold, in r²SCAN+rVV10, PBEsol and the LDA: it's right in 17, 15 and 17 of 19 (mark 80%). That passes.", "SrTiO₃'s permittivity between ±1 MV/cm at room temperature, from a fit that is probably extrapolated, and which of two directions in rutile a field lowers more, in r²SCAN+rVV10, PBEsol and the LDA: 1 value is off by 39%, 54% and 17%, or with signs 39%, 54% and 17% (mark 30%); the sign is right in 1, 1 and 1 of 1 (mark 100%). That misses.", "Undoped oxides' soft modes at room temperature, in r²SCAN+rVV10, PBEsol and the LDA: 11 values are off by a mean 17%, 27% and 15%, or with signs −14%, −27% and −9% (mark 15%). That misses.", "Undoped oxides' lattice constants at room temperature, in r²SCAN+rVV10, PBEsol and the LDA: 12 values are off by a mean 0.2%, 0.3% and 1.2%, or with signs −0.2%, −0.3% and −1.2% (mark 0.5%). That passes.", "Undoped oxides' optical permittivity, which for the first method is PBEsol's on its structure, in r²SCAN+rVV10, PBEsol and the LDA: 7 values are off by a mean 15%, 16% and 15%, or with signs 15%, 16% and 15% (mark 10%). That misses.", "Undoped oxides' gaps, mostly optical ones, in HSE06, the dielectric-dependent hybrid, r²SCAN+rVV10, PBEsol and the LDA: 18 values are off by a mean 8%, 6%, 29%, 42% and 40%, or with signs −2.6%, 3.0%, −29%, −42% and −40% (mark 10%); 11 changes are off by 38%, 20%, 38%, 48% and 43% of their mean size (mark 50%); the sign is right in 10, 11, 10, 9 and 10 of 11 (mark 80%). That passes.", "A ferroelectric cell's permittivity is that of one frozen domain. So a dopant or strain that makes it more polar can lower it here, and yet raise it at room temperature, by bringing the Curie point nearer. No such permittivity has a check against measurements.", "A finer k-mesh moved a soft mode's force constant by up to 0.1 eV/Å² in rutile, anatase and SrTiO₃, which is about 3% of a permittivity of 100, and 30% of one of 1,000. Equivalent axes can differ by as much. Four cases were repeated whole on finer meshes, which moved their gaps by under 1%.", "In the first 63 repeats in Quantum ESPRESSO, with other potentials, PBEsol's 1/ε differed by a median 3%. Soft crystals differed more: KTaO₃'s permittivity was about 330 here and 2,500 there, and BaO's 109 and 75.", "A doped cell is one arrangement, and not an average over them. So the arrangement, and the cell's shape, can decide the sign of a change, and of a trend with the share.", "The learned potential slightly favours polar forms. Of the first 135 cells that were searched again from another seed, two ended lower, by 1 and 4 meV per formula unit. "], "doubts": ["Some of these results are doubtful; see the notes after them."], "static_permittivity_along_a_b_c": {"r²SCAN+rVV10": [79.4, 79.4, 204], "PBEsol": [79.9, 79.9, 136], "LDA": [83.9, 83.9, 124]}, "mean_static_permittivity": {"r²SCAN+rVV10": 121, "PBEsol": 98.7, "LDA": 97.2}, "principal_static_permittivities": {"r²SCAN+rVV10": [36.8, 111, 215], "PBEsol": [39.2, 105, 152], "LDA": [45.5, 99.8, 146]}, "optical_permittivity_along_a_b_c": {"PBEsol on the r²SCAN+rVV10 structure": [6.68, 6.68, 6.81], "PBEsol": [6.71, 6.71, 6.82], "LDA": [6.83, 6.83, 6.92]}, "along c (the most polarisable axis in PBEsol)": {"static_permittivity's_numerical_range": {"r²SCAN+rVV10": [170, 263], "PBEsol": [121, 157], "LDA": [112, 140]}, "permittivity_between_fields_of_±1_MV_per_cm": {"r²SCAN+rVV10": 351, "PBEsol": 391, "LDA": 413}, "polarisation_gained_in_each_field_uC_per_cm2": {"r²SCAN+rVV10": [49.61, 12.43], "PBEsol": [59.2, 9.89], "LDA": [63.53, 9.47]}, "energy_stored_in_each_field_J_per_cm3": {"r²SCAN+rVV10": [14.81, 5.57], "PBEsol": [19.05, 4.67], "LDA": [13.4, 4.54]}}, "soft_mode_along_a_b_c_per_cm": {"r²SCAN+rVV10": [76, 76, 45], "PBEsol": [76, 76, 59], "LDA": [80, 80, 36]}, "its_share_of_the_ions'_permittivity": {"r²SCAN+rVV10": [0.32, 0.32, 0.28], "PBEsol": [0.31, 0.31, 0.53], "LDA": [0.21, 0.21, 0.13]}, "the_cell's_lowest_and_highest_optical_vibration_per_cm": {"PBEsol": [33, 794]}, "gap_eV": {"r²SCAN+rVV10": 2.87, "PBEsol": 2.51, "LDA": 2.36, "HSE06": 3.75, "dielectric-dependent hybrid": 3.7}, "dielectric-dependent_hybrid's_share_of_exact_exchange": 0.149, "space_group": {"r²SCAN+rVV10": "Cc, with a polar distortion", "PBEsol": "Cc, with a polar distortion", "LDA": "Cc, with a polar distortion"}, "a_b_c_A": {"r²SCAN+rVV10": [4.09, 4.09, 4.012], "PBEsol": [4.077, 4.077, 4.015], "LDA": [4.031, 4.031, 3.982]}, "angles_deg": {"r²SCAN+rVV10": [90.3, 90.3, 89.4], "PBEsol": [90.4, 90.4, 89.4], "LDA": [90.3, 90.3, 89.7]}, "volume_per_formula_unit_A3": {"r²SCAN+rVV10": 67.11, "PBEsol": 66.72, "LDA": 64.7}, "mean_polar_shift_of_Ti_along_a_b_c_A": {"r²SCAN+rVV10": [0.201, 0.201, -0.085], "PBEsol": [0.193, 0.193, -0.11], "LDA": [0.176, 0.176, -0.116]}, "polarisation_of_the_ions'_shifts_by_formal_charges_uC_per_cm2": {"r²SCAN+rVV10": 46.6, "PBEsol": 45.7, "LDA": 43.4}, "mean_angle_at_the_anions_that_join_octahedra_deg": {"r²SCAN+rVV10": 163.6, "PBEsol": 163.1, "LDA": 162.3}, "what_explains_them_in_r²SCAN+rVV10": {"by_element": {"Pb": {"mean_bond_A": 2.646, "shortest_bond_A": 2.381, "coordination": 7.4, "largest_shift_A": 0.54, "mean_PBEsol_born_charge_along_a_b_c_e": [3.53, 3.53, 3.68]}, "Ti": {"mean_bond_A": 1.926, "shortest_bond_A": 1.812, "coordination": 4.8, "largest_shift_A": 0.31, "mean_PBEsol_born_charge_along_a_b_c_e": [5.45, 5.45, 5.76]}, "Zr": {"mean_bond_A": 2.079, "shortest_bond_A": 2.016, "coordination": 5.7, "largest_shift_A": 0.22, "mean_PBEsol_born_charge_along_a_b_c_e": [6.0, 6.0, 6.02]}, "O": {"largest_shift_A": 0.34, "mean_PBEsol_born_charge_along_a_b_c_e": [-3.09, -3.09, -3.19]}}, "framework's_bonds": {"ideal": 48, "lost": 0, "new": 0}, "valence_edge": {"over_the_mean_potential_at_the_oxygen_cores_eV": 122.6, "elements'_shares": {"O": 0.67, "Pb": 0.31}}, "conduction_edge": {"over_the_mean_potential_at_the_oxygen_cores_eV": 125.47, "elements'_shares": {"Ti": 0.81, "O": 0.1, "Zr": 0.06}}}, "changes": {"from": "perovskite PbTiO₃, stress-free", "1000 over the mean static permittivity": {"r²SCAN+rVV10": -6.3, "PBEsol": -6.1, "LDA": 2.3, "methods_agree_on_the_sign": "no"}, "the permittivity between fields of ±1 MV/cm along the most polarisable axis": {"r²SCAN+rVV10": 261.2, "PBEsol": 310.0, "LDA": 248.0, "methods_agree_on_the_sign": "yes"}, "the gap, in eV": {"r²SCAN+rVV10": 0.81, "PBEsol": 0.81, "LDA": 0.83, "HSE06": 0.78, "dielectric-dependent hybrid": 0.86, "methods_agree_on_the_sign": "yes"}}, "r²SCAN+rVV10_structure": {"cell_A": [[8.18, 0.042, -0.019], [0.042, 8.18, -0.019], [-0.021, -0.021, 8.025]], "fractional_positions": {"Pb": "0.0356 0.0306 0.9872; 0.0306 0.0356 0.4872; 0.0324 0.5182 0.9814; 0.0345 0.5193 0.4946; 0.5193 0.0345 0.9946; 0.5182 0.0324 0.4814; 0.5158 0.5230 0.9877; 0.5230 0.5158 0.4877", "Ti": "0.2630 0.2598 0.2415; 0.2598 0.2630 0.7415; 0.2597 0.7677 0.7480; 0.7677 0.2597 0.2480", "Zr": "0.2533 0.7579 0.2488; 0.7579 0.2533 0.7488; 0.7545 0.7587 0.2484; 0.7587 0.7545 0.7484", "O": "0.2445 0.2330 0.0049; 0.9900 0.2342 0.2504; 0.2403 0.0061 0.2620; 0.2330 0.2445 0.5049; 0.0061 0.2403 0.7620; 0.2342 0.9900 0.7504; 0.2166 0.7413 0.9936; 0.9988 0.7393 0.2838; 0.2299 0.4859 0.2482; 0.2608 0.7270 0.5119; 0.0045 0.7261 0.7344; 0.2479 0.4835 0.7617; 0.7270 0.2608 0.0119; 0.4835 0.2479 0.2617; 0.7261 0.0045 0.2344; 0.7413 0.2166 0.4936; 0.4859 0.2299 0.7482; 0.7393 0.9988 0.7838; 0.7578 0.7009 0.0008; 0.4965 0.7219 0.2275; 0.7459 0.4835 0.2832; 0.7009 0.7578 0.5008; 0.4835 0.7459 0.7832; 0.7219 0.4965 0.7275"}}, "notes_on_the_results": {"doubts": ["In r²SCAN+rVV10 a vibration that carries a dipole is so soft that the static permittivity along c (the most polarisable axis in PBEsol) is uncertain by more than 20%.", "In r²SCAN+rVV10, PBEsol and the LDA a field of 1 MV/cm seems to switch the cell to another polarisation or form, which may even lie slightly lower, so the permittivity between the fields includes that jump, and may not be reversible.", "In r²SCAN+rVV10, PBEsol and the LDA the cell is polar, so its permittivity may be a frozen ferroelectric's, and far from that at room temperature."]}, "run_times": ["a search with the learned potential PET-MAD, 3 runs (20 to 40 atoms): 65 to 273 s each on 16 vCPUs (AMD EPYC, Intel Xeon).", "PBEsol relaxation in VASP, 6 runs (40 atoms): 520 to 1,267 s each on 32 vCPUs (AMD EPYC, Intel Xeon).", "PBEsol forces on displaced atoms in VASP, 7 runs (40 atoms): 1,791 to 3,013 s each on 32 vCPUs (AMD EPYC, Intel Xeon).", "r²SCAN+rVV10 relaxation in VASP, 2 runs (40 atoms): 1,039 to 1,348 s each on 32 vCPUs (AMD EPYC).", "PBEsol permittivity and Born charges by perturbation theory in VASP, 2 runs (40 atoms): 2,597 to 3,852 s each on 32 vCPUs (AMD EPYC, Intel Xeon).", "r²SCAN+rVV10 forces on displaced atoms in VASP, 7 runs (40 atoms): 1,314 to 2,228 s each on 32 vCPUs (AMD EPYC, Intel Xeon).", "r²SCAN+rVV10 relaxation under constant forces in VASP, 6 runs (40 atoms): 1,452 to 2,731 s each on 32 vCPUs (AMD EPYC, Intel Xeon).", "r²SCAN+rVV10 levels on a fine mesh in VASP (40 atoms): 1,251 s on 32 vCPUs (AMD EPYC).", "PBEsol relaxation under constant forces in VASP, 3 runs (40 atoms): 454 to 1,280 s each on 32 vCPUs (AMD EPYC, Intel Xeon).", "PBEsol levels on a fine mesh in VASP, 2 runs (40 atoms): 631 to 793 s each on 32 vCPUs (AMD EPYC).", "LDA relaxation in VASP (40 atoms): 547 s on 32 vCPUs (Intel Xeon).", "LDA forces on displaced atoms in VASP, 2 runs (40 atoms): 1,142 to 1,946 s each on 32 vCPUs (AMD EPYC, Intel Xeon).", "LDA permittivity and Born charges by perturbation theory in VASP (40 atoms): 2,501 s on 32 vCPUs (Intel Xeon).", "LDA relaxation under constant forces in VASP, 4 runs (40 atoms): 197 to 1,289 s each on 32 vCPUs (AMD EPYC, Intel Xeon).", "LDA levels on a fine mesh in VASP (40 atoms): 765 s on 32 vCPUs (Intel Xeon).", "HSE06 single point in VASP, 3 runs (20 to 40 atoms): 475 to 1,278 s each on 32 vCPUs (AMD EPYC, Intel Xeon).", "dielectric-dependent hybrid single point in VASP (40 atoms): 1,464 s on 32 vCPUs (Intel Xeon).", "PBEsol relaxation in VASP, 5 runs (20 atoms): 95 to 377 s each on 16 vCPUs (AMD EPYC, Intel Xeon).", "PBEsol forces on displaced atoms in VASP, 3 runs (20 atoms): 807 to 1,445 s each on 16 vCPUs (AMD EPYC, Intel Xeon).", "r²SCAN+rVV10 relaxation in VASP, 2 runs (20 atoms): 641 to 903 s each on 16 vCPUs (AMD EPYC).", "PBEsol permittivity and Born charges by perturbation theory in VASP, 2 runs (20 atoms): 1,447 to 1,710 s each on 16 vCPUs (AMD EPYC).", "r²SCAN+rVV10 forces on displaced atoms in VASP, 5 runs (20 atoms): 616 to 948 s each on 16 vCPUs (AMD EPYC, Intel Xeon).", "LDA relaxation in VASP, 2 runs (20 atoms): 342 to 854 s each on 16 vCPUs (AMD EPYC).", "LDA forces on displaced atoms in VASP, 2 runs (20 atoms): 964 to 1,448 s each on 16 vCPUs (AMD EPYC).", "PBEsol levels on a fine mesh in VASP, 2 runs (20 atoms): 129 to 168 s each on 16 vCPUs (Intel Xeon)."]}